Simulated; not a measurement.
{"formula": "Cs3La2PuS6", "space_group": "C2/m", "property": "magnetic ground state among collinear orders", "method": {"name": "r²SCAN+rVV10", "program": "dft", "known_error": "On compounds of Ce, Yb and the actinides in our tests, it told rightly whether a magnet has a net moment or is an antiferromagnet in 29 of 41, and gave moments to 30 of 43 that have no magnetic order."}, "notes": ["The moments are spins alone, and a site's is that within a sphere whose radius is about 0.4 of its atom's shortest bond.", "The values with spin–orbit coupling rest on a further run, with no atom moved and the spins started along c. All the others leave it out. A small change in an actinide's spin doesn't show that the coupling matters little.", "A partly filled 5f shell has several states in r²SCAN, and a calculation can end in one that is up to 0.1 eV per atom above the lowest, with another gap and another ranking of the magnetic orders.", "The moments on plutonium are the spins alone, without the orbital moment, which opposes the spin and is usually as large or larger. The real moments on plutonium, and their order, may be quite different, or they may vanish. With five 5f electrons plutonium's real moment is about 1 μB at most, and with six it is zero, so a larger spin here doesn't mean a larger real moment.", "r²SCAN puts the filled 5f levels of plutonium too high and the empty ones too low, so the real gap may be much wider than r²SCAN's.", "With spin–orbit coupling a gap in r²SCAN+rVV10 is usually too narrow, so it needn't be nearer the real one than the gap without."], "caution": "Some of these results are doubtful; see the notes after them.", "values": {"magnetic_order": "ferromagnetic", "kind_of_order_is_decided_in_this_method": false, "net_moment_μB_per_formula_unit": 5.0, "magnetisation_T": 0.15, "site_moments_μB": {"Pu": 4.75}, "with_spin_orbit": {"sizes_of_spin_moments_μB": {"Pu": 4.57}, "net_spin_moment_μB_per_formula_unit": 4.85}, "without_it_on_the_same_k_points": {"sizes_of_spin_moments_μB": {"Pu": 4.75}, "net_spin_moment_μB_per_formula_unit": 5.0}, "list_of_orders": [{"order": "spins opposed in all of the Pu–Pu pairs at 7.38 Å, half at 7.40 Å and none at 8.39 Å", "energy_meV_per_magnetic_atom": -0.2}, {"order": "spins opposed in all of the Pu–Pu pairs at 7.38 Å, half at 7.40 Å and all at 8.39 Å", "energy_meV_per_magnetic_atom": -0.1}, {"order": "parallel spins", "energy_meV_per_magnetic_atom": 0}, {"order": "spins opposed in none of the Pu–Pu pairs at 7.38 Å, none at 7.40 Å and all at 8.39 Å", "energy_meV_per_magnetic_atom": 0.1}]}, "structure": {"cell": {"a": 7.375, "b": 12.823, "c": 8.389, "beta": 107.11}, "sites": [["Cs", "2a", 0, 0, 0], ["Cs", "4g", 0, 0.3321, 0], ["La", "4h", 0, 0.1666, 0.5], ["Pu", "2d", 0, 0.5, 0.5], ["S", "4i", 0.2369, 0, 0.6881], ["S", "8j", 0.2249, 0.3368, 0.6872]], "relaxed_in": "r²SCAN+rVV10", "starting_structure": "a calculated one from the Alexandria database"}, "ground_state": {"method": "r²SCAN+rVV10", "program": "dft", "energy_above_hull_meV_per_atom": 3}, "notes_on_the_results": {"notes": ["By their coarse meshes of k-points, the list's energies can be several meV off.", "The magnetic order is undecided, since the lowest states are too close to rank with confidence. One of them has opposed spins and no net moment, and the values are for another. The spins lie 7.4 Å or more apart and hardly couple, so they would be paramagnetic at all but the lowest temperatures.", "No state is clearly lower than this one, of those found from six collinear starts. The list's distances and energies, per Pu, are from rougher runs with fewer k-points, on the structure relaxed from parallel spins. With the two compared states relaxed and with the full k-points, the lowest of them lies 0.1 meV per Pu below this state, which is too little to count. The list leaves out further states, from +0.6 up."]}}